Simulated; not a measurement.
{"formula": "SnO", "space_group": "Cmce", "property": "spontaneous polarisation and its reversal", "method": {"name": "the symmetry of the structure as r²SCAN+rVV10 relaxed it, within 0.03 Å", "program": "dft", "known_error": "A shallow polar well can be lost in this method, as that of SbSI, a real ferroelectric, was in our tests."}, "notes": ["The values leave out spin–orbit coupling.", "The remaining notes are on the crystal's structure and ground state.", "The gap in r²SCAN+rVV10 is typically 20 to 30% too narrow, by our tests."], "caution": "The crystal's structure or ground state is in some doubt; see the notes after the results.", "values": {"spontaneous_polarisation_μC_per_cm2": 0}, "structure": {"cell": {"a": 4.508, "b": 5.163, "c": 12.143}, "sites": [["Sn", "8f", 0, 0.1799, 0.1142], ["O", "8f", 0, 0.2209, 0.9392]], "relaxed_in": "r²SCAN+rVV10", "starting_structure": "a calculated one from the Materials Project"}, "ground_state": {"method": "r²SCAN+rVV10", "program": "dft", "energy_above_hull_meV_per_atom": 191, "magnetic_order": "none"}, "notes_on_the_results": {"notes": ["The polar starting structure relaxes into one that isn't polar, and so has nothing to reverse.", "The remaining notes are on the crystal's structure and ground state.", "The crystal's relaxation began in space group Cmc2_1 with 8 atoms in the primitive cell, and ended within 0.03 Å of the higher symmetry of space group Cmce.", "Another structure of this formula, a measured one (COD 1100021) in space group P4/nmm, lies 152 meV per atom below the crystal."]}}